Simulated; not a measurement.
{"material": "amorphous LaAlO₃", "defect": "As in place of Al", "method": "These results are calculated by density functional theory, in the hybrid HSE06 unless a key names another functional. The film is modelled by 6 periodic cells, with no surface, which were chosen from 8 for a low energy and a wide gap. First the learned potential PET-MAD-S 1.6 quenched them from the melt at about 60 K/ps, with springs to keep hot anions from pairing. r²SCAN then aged each by keeping whichever of over 100 local disturbances lowered it, and r²SCAN+rVV10 relaxed it to zero stress. Plain r²SCAN then relaxed its atoms once more. Each site is a random Al atom of a cell. The film only relaxes about the defect, and isn't melted or annealed with it, so an impurity that was there during growth may be bonded otherwise. Our plane-wave PAW DFT code relaxed each charge at fixed volume and spin, first in r²SCAN (500 eV) from distorted starts and from the neighbouring charges' structures, and then in HSE06 (450 eV) from the best of those, at the k-point (¼, ¼, ¼), with Γ too for the band edges. Spin–orbit coupling and zero-point motion are left out. Charged cells have Kumagai and Oba's correction, and vertical levels that of Gake et al., both in our own code, with the film's dielectric constants from perturbation theory in r²SCAN, at Γ in one to three of its cells.", "known_error": "In our tests, mostly on vacancies, H and main-group guests in oxides and nitrides, a site's thermodynamic level in HSE06 moved by 0.05 eV in VASP at the same structures (root mean square), by 0.2 in a cell four times as large, and by 0.2 with 60% more starts, which moved a mean of six sites by 0.1. Most hardly moved, and a few by 1 eV or more. Those starts moved HSE06's vertical levels by 0.4 eV, and formation energies in both HSE06 and r²SCAN by 0.2, apart from two sites in Si₃N₄. Where we compared them, HSE06's gaps of such cells lay from about 1.5 eV under measured ones (SiO₂ and AlN) to about 1 over (Nb₂O₅), so whether a level near an edge is in a real film's gap isn't settled.", "check_against_measurements": "In HSE06, eleven vertical levels in amorphous oxides were 0.9 eV from measured absorption, photoemission and detrapping energies (root mean square), which misses our bar of 0.6, though an absorption also has the attraction that these leave out. The error in a change was 1.2 eV, against 2.1 for predicting none. HSE06's thermodynamic levels in two silicate glasses failed against redox potentials in melts: under 80% of pairs were in order, and changes were worse than predicting none. A melt compensates each charge and these cells don't, and the errors follow the defect's charge, by about 1 eV for each unit.", "definitions": "A level is the Fermi level at which two relaxed charges are equal in energy, whatever barrier lies between them. A vertical level keeps the atoms of its first charge, and has no attraction between electron and hole. Each method's edges are its own highest filled and lowest empty levels of the same cell with nothing added. They can be tail states, and they and the film's own traps can lie on the miscoordinated atoms that a fast quench leaves. U is the level at which a charge gains an electron less that at which it loses one. It is given only at sites where every carrier is on or beside the defect, and the spin on the As changes in both steps with no bond between anions made or broken, so its mean needn't be the difference of the mean levels. A carrier counts as spread if under about half of it lies in a sphere of 15 atoms' volume. So small a cell can't hold a shallow, hydrogen-like state. A state with no unpaired electron is spin-restricted. Each method has its own state of each charge, which is the lowest that it found, except that one with a spread carrier has to be 0.7 eV lower to count, and one with a carrier trapped elsewhere 0.5 eV. Charges that weren't tried can be lower, as the film itself can trap further carriers. A bond is any contact within 0.45 Å of the covalent radii's sum that no third atom bridges at over 80°. Formation energies have the Fermi level at the method's own valence edge, and exchange atoms with black As and fcc Al. They leave out what the glass itself gained, where undoing the defect shows a gain. If the As held all the change, its formal valence would be the charge plus 3. An atom's spin or share is that in its Voronoi cell.", "charges_tried": ["+2", "+1", "0", "−1"], "site": "3 of 6", "place_angstrom": [6.61, 5.69, 11.42], "bonds_of_the_Al_that_was_there_in_r2scan": "O at 1.76, O at 1.76, O at 1.77, O at 1.77 Å", "the_host_cells_atoms_by_number_of_bonds_in_r2scan": {"Al": {"4": 19, "5": 2}, "La": {"6": 5, "7": 14, "8": 1, "9": 1}, "O": {"3": 23, "4": 38, "5": 2}}, "structure_before_relaxing_made_from_the_r2scan_host": {"lattice_angstrom": [[11.332, 0.289, -0.009], [0.288, 11.696, -0.043], [-0.014, -0.048, 11.391]], "positions_angstrom": {"Al1": [4.22, 6.89, 7.41], "Al2": [6.36, 9.76, 7.39], "Al3": [9.14, 10.61, 2.64], "Al4": [6.02, 2.15, 4.17], "Al5": [5.39, 3.03, 1.18], "Al6": [9.27, 9.07, 5.25], "Al7": [6.73, 0.78, 8.24], "Al8": [10.69, 9.24, 0.41], "Al9": [2.46, 10.74, 2.76], "Al10": [7.41, 11.11, 5.25], "Al11": [1.83, 2.21, 9.28], "Al12": [9.64, 5.77, 4.71], "Al13": [2.27, 3.76, 0.57], "Al14": [2.52, 9.67, 0.08], "Al15": [8.37, 2.14, 6.21], "Al16": [7.69, 10.4, 10.29], "Al17": [0.33, 8.42, 3.4], "Al18": [1.83, 5.72, 2.81], "Al19": [10.42, 1.6, 8.35], "Al20": [4.08, 7.48, 1.73], "La21": [7.16, 7.53, 2.71], "La22": [0.74, 7.24, 6.71], "La23": [10.28, 5.28, 1.05], "La24": [4.07, 8.84, 4.82], "La25": [1.41, 10.44, 8.62], "La26": [11.18, 1.09, 0.65], "La27": [5.16, 8.24, 10.09], "La28": [1.58, 6.44, 10.12], "La29": [5.7, 11.02, 2.06], "La30": [7.32, 6.85, 6.57], "La31": [8.86, 7.44, 9.9], "La32": [4.57, 4.0, 8.62], "La33": [3.71, 0.55, 6.22], "La34": [1.33, 3.65, 6.16], "La35": [4.19, 0.34, 10.24], "La36": [10.05, 4.83, 7.87], "La37": [11.36, 0.13, 5.2], "La38": [4.44, 5.01, 4.81], "La39": [2.5, 2.06, 3.14], "La40": [8.19, 2.7, 10.36], "La41": [8.75, 2.63, 3.09], "O42": [0.9, 5.41, 8.15], "O43": [11.14, 5.66, 5.6], "O44": [5.4, 5.62, 7.05], "O45": [6.68, 6.4, 9.81], "O46": [0.99, 8.23, 8.74], "O47": [1.59, 5.32, 1.06], "O48": [2.4, 3.65, 10.2], "O49": [7.17, 2.9, 5.22], "O50": [5.68, 11.31, 8.11], "O51": [2.44, 10.52, 6.48], "O52": [1.12, 2.66, 1.25], "O53": [5.78, 10.42, 5.69], "O54": [2.11, 4.34, 3.9], "O55": [7.66, 9.73, 2.36], "O56": [4.38, 2.38, 4.61], "O57": [1.89, 9.23, 3.41], "O58": [7.91, 9.44, 6.34], "O59": [3.21, 10.84, 1.17], "O60": [9.77, 1.91, 5.15], "O61": [5.22, 8.37, 7.45], "O62": [3.37, 9.92, 9.95], "O63": [4.96, 8.77, 2.56], "O64": [3.75, 3.53, 1.46], "O65": [8.91, 7.47, 4.58], "O66": [0.89, 0.22, 2.89], "O67": [9.0, 2.55, 7.82], "O68": [10.5, 9.46, 2.22], "O69": [1.67, 1.52, 5.32], "O70": [3.71, 6.55, 9.04], "O71": [6.22, 3.98, 11.37], "O72": [3.38, 6.54, 3.02], "O73": [3.4, 4.09, 6.66], "O74": [10.83, 7.5, 11.33], "O75": [9.23, 0.47, 2.06], "O76": [9.17, 9.74, -0.37], "O77": [10.13, 1.41, 10.04], "O78": [1.7, 0.75, 10.23], "O79": [11.07, 11.86, 7.42], "O80": [11.04, 9.12, 5.07], "O81": [8.59, 5.1, 5.97], "O82": [5.89, 6.99, 4.61], "O83": [8.08, 6.33, 0.85], "O84": [9.42, 4.93, 10.08], "O85": [7.49, 0.6, 6.64], "O86": [9.46, 3.07, 0.93], "O87": [0.76, 9.86, 11.37], "O88": [0.43, 2.48, 8.23], "O89": [7.25, 9.23, 8.97], "O90": [6.58, 0.5, 3.95], "O91": [6.18, 2.37, 8.69], "O92": [3.1, 7.04, 6.08], "O93": [3.8, 11.29, 3.76], "O94": [7.56, 0.32, 9.71], "O95": [3.06, 8.03, 0.41], "O96": [5.42, 6.73, 0.87], "O97": [9.02, 10.65, 4.44], "O98": [5.25, 1.35, 0.69], "O99": [0.45, 6.73, 3.13], "O100": [9.46, 4.92, 3.2], "O101": [3.29, 1.79, 8.36], "O102": [9.52, 7.13, 7.76], "O103": [6.15, 10.3, -0.23], "O104": [6.32, 3.06, 2.68], "As105": [6.61, 5.69, 11.42]}}, "gap_in_hse06_ev": 5.32, "gap_in_r2scan_ev": 4.25, "levels": [{"charges": "+2/+1", "above_valence_edge_in_hse06_ev": 3.12, "below_conduction_edge_in_hse06_ev": 2.2, "above_valence_edge_in_r2scan_ev": 2.21}, {"charges": "+1/0", "above_valence_edge_in_hse06_ev": 1.35, "below_conduction_edge_in_hse06_ev": 3.97, "above_valence_edge_in_r2scan_ev": 0.55}, {"charges": "0/−1", "above_valence_edge_in_hse06_ev": 4.22, "below_conduction_edge_in_hse06_ev": 1.11, "above_valence_edge_in_r2scan_ev": 3.25}, {"charges": "+2/0", "above_valence_edge_in_hse06_ev": 2.24, "below_conduction_edge_in_hse06_ev": 3.09, "above_valence_edge_in_r2scan_ev": 1.38}], "vertical_levels": [{"from_charge": "+1", "to_charge": "+2", "above_valence_edge_in_hse06_ev": 0.24, "below_conduction_edge_in_hse06_ev": 5.09}, {"from_charge": "+1", "to_charge": "0", "above_valence_edge_in_hse06_ev": 3.52, "below_conduction_edge_in_hse06_ev": 1.8}, {"from_charge": "0", "to_charge": "−1", "above_valence_edge_in_hse06_ev": 5.87, "below_conduction_edge_in_hse06_ev": -0.54, "notes_on_hse06": ["Here it lies within the conduction band."]}, {"from_charge": "−1", "to_charge": "0", "above_valence_edge_in_hse06_ev": 1.4, "below_conduction_edge_in_hse06_ev": 3.92}], "u_by_charge_in_hse06_ev": {"+1": -1.77, "0": 2.87}, "states_in_hse06": [{"charge": "+2", "unpaired_electrons": 0, "lowest_of_the_charges_tried_at_fermi_levels": "below 2.24 eV", "formation_energy_in_r2scan_ev": 1.81, "correction_included_in_hse06_ev": 0.65, "bonds_of_the_added_As": "O at 1.67, O at 1.68, O at 1.72, O at 1.72 Å", "unpaired_electrons_tried_in_either_method": [0], "starts": {"HSE06": 1, "r²SCAN": 12}, "largest_force_ev_per_angstrom": 0.023, "relaxed_positions_of_atoms_that_moved_over_0.15_angstrom": {"Al6": [9.33, 8.9, 5.46], "Al12": [9.59, 5.76, 4.85], "Al15": [8.39, 1.96, 6.21], "La23": [10.44, 5.15, 1.33], "La28": [1.54, 6.57, 10.28], "La30": [7.14, 6.95, 6.45], "La31": [9.63, 8.07, 9.24], "La32": [4.4, 3.94, 8.55], "La34": [1.15, 3.47, 6.06], "La36": [9.73, 4.66, 8.01], "La38": [4.27, 5.08, 4.89], "La40": [7.98, 2.18, 10.69], "O42": [-0.1, 5.84, 8.77], "O43": [11.05, 5.56, 5.84], "O45": [6.99, 6.51, 9.8], "O46": [0.65, 8.39, 8.75], "O53": [5.61, 10.47, 5.7], "O56": [4.4, 2.5, 4.73], "O58": [7.67, 9.41, 6.21], "O64": [3.77, 3.31, 1.27], "O67": [8.91, 2.4, 7.84], "O71": [6.26, 4.17, 11.34], "O73": [3.0, 4.34, 6.79], "O81": [8.53, 5.19, 6.17], "O83": [8.15, 6.1, 0.98], "O84": [8.66, 4.58, 10.22], "O88": [0.27, 2.59, 8.28], "O91": [6.0, 2.24, 8.82], "O94": [7.59, 0.18, 9.58], "O96": [5.53, 7.04, 0.83], "O97": [9.06, 10.55, 4.55], "O98": [5.74, 1.49, 0.46], "O100": [9.64, 4.78, 3.4], "O101": [3.16, 1.82, 8.26], "O102": [9.67, 7.97, 7.0], "As105": [7.39, 5.43, 11.01]}}, {"charge": "+1", "unpaired_electrons": 1, "carriers": "on or beside the defect", "formation_energy_in_r2scan_ev": 4.02, "correction_included_in_hse06_ev": 0.21, "bonds_of_the_added_As": "O at 1.73, O at 1.75, O at 1.85, O at 1.93 Å", "atoms_with_most_spin": [{"atom": "As105", "spin": 0.36}, {"atom": "O45", "spin": 0.27, "from_the_added_atom_angstrom": 1.9, "bonds": "As at 1.93, La at 2.46, La at 2.55, La at 2.79 Å"}, {"atom": "O71", "spin": 0.17, "from_the_added_atom_angstrom": 1.9, "bonds": "Al at 1.79, As at 1.85, La at 2.55 Å"}], "other_minima": [{"uncorrected_energy_over_this_in_hse06_ev": 0.15, "unpaired_electrons": 1}], "unpaired_electrons_tried_in_either_method": [1], "starts": {"HSE06": 2, "r²SCAN": 26}, "largest_force_ev_per_angstrom": 0.034, "relaxed_positions_of_atoms_that_moved_over_0.15_angstrom": {"Al6": [9.34, 8.95, 5.43], "Al13": [2.42, 3.75, 0.52], "Al15": [8.49, 1.92, 6.21], "La21": [7.05, 7.52, 2.61], "La23": [10.32, 5.32, 1.21], "La25": [1.59, 10.44, 8.54], "La26": [11.41, 1.05, 0.66], "La30": [7.17, 6.95, 6.47], "La31": [9.62, 8.09, 9.2], "La32": [4.43, 3.94, 8.51], "La34": [1.08, 3.46, 6.11], "La36": [9.59, 4.7, 8.08], "La37": [11.48, 0.0, 5.23], "La38": [4.22, 5.12, 4.87], "La40": [8.14, 2.06, 11.06], "La41": [8.95, 2.59, 3.22], "O42": [-0.07, 5.81, 8.7], "O43": [11.05, 5.58, 5.71], "O45": [7.9, 6.33, 9.09], "O46": [0.78, 8.34, 8.71], "O49": [7.41, 2.79, 5.18], "O52": [1.47, 2.48, 1.18], "O53": [5.63, 10.46, 5.72], "O56": [4.52, 2.57, 4.7], "O58": [7.71, 9.44, 6.22], "O60": [9.95, 1.83, 5.23], "O63": [4.87, 8.89, 2.63], "O64": [3.9, 3.63, 1.43], "O67": [8.97, 2.39, 7.83], "O71": [6.47, 3.96, 11.38], "O73": [2.96, 4.37, 6.77], "O75": [9.03, 0.47, 1.93], "O79": [11.22, 11.9, 7.5], "O81": [8.52, 5.22, 6.11], "O83": [8.16, 6.3, 0.65], "O84": [8.81, 4.33, 10.39], "O86": [9.86, 3.05, 1.17], "O88": [0.3, 2.6, 8.35], "O91": [5.96, 2.26, 8.73], "O93": [3.82, 11.43, 3.69], "O96": [5.46, 7.09, 0.79], "O98": [5.48, 1.43, 0.58], "O101": [3.17, 1.82, 8.21], "O102": [9.72, 8.03, 6.95], "O104": [6.5, 2.96, 2.64], "As105": [7.45, 5.38, 10.71]}}, {"charge": "0", "unpaired_electrons": 0, "carriers": "on or beside the defect", "lowest_of_the_charges_tried_at_fermi_levels": "above 2.24 eV and below 4.22 eV", "formation_energy_in_r2scan_ev": 4.58, "bonds_of_the_added_As": "O at 1.75, O at 1.76, O at 1.80, La at 3.51 Å", "other_minima": [{"uncorrected_energy_over_this_in_hse06_ev": 0.11, "unpaired_electrons": 0}], "unpaired_electrons_tried_in_either_method": [0, 2], "starts": {"HSE06": 3, "r²SCAN": 40}, "largest_force_ev_per_angstrom": 0.017, "relaxed_positions_of_atoms_that_moved_over_0.15_angstrom": {"Al4": [6.3, 2.13, 3.89], "Al5": [5.31, 2.8, 1.08], "Al6": [9.36, 8.95, 5.42], "Al13": [2.46, 3.8, 0.53], "Al15": [8.57, 1.92, 6.14], "La23": [10.3, 5.47, 1.18], "La24": [3.95, 9.06, 5.01], "La25": [1.67, 10.47, 8.57], "La26": [11.48, 1.07, 0.63], "La27": [5.22, 8.28, 10.25], "La29": [5.66, 10.9, 2.19], "La30": [7.2, 6.94, 6.46], "La31": [9.69, 8.21, 9.18], "La32": [4.62, 3.84, 8.61], "La33": [4.02, 0.85, 6.28], "La34": [1.15, 3.45, 6.05], "La35": [4.22, 0.42, 10.43], "La36": [9.67, 4.71, 8.06], "La37": [11.63, 0.01, 5.29], "La38": [4.29, 5.06, 4.89], "La39": [2.79, 2.01, 3.07], "La40": [8.19, 2.12, 11.17], "La41": [9.25, 2.57, 3.19], "O42": [0.0, 5.82, 8.67], "O45": [8.66, 4.31, 10.34], "O46": [0.82, 8.36, 8.7], "O49": [7.6, 2.7, 4.9], "O52": [1.6, 2.45, 1.15], "O53": [5.66, 10.56, 5.76], "O56": [4.72, 2.62, 4.44], "O58": [7.7, 9.41, 6.19], "O60": [10.13, 1.87, 5.27], "O62": [3.47, 9.88, 10.06], "O63": [4.85, 8.79, 2.81], "O64": [3.97, 3.86, 1.4], "O69": [1.93, 1.48, 5.33], "O70": [3.7, 6.69, 9.15], "O71": [5.78, 2.67, 10.79], "O73": [3.12, 4.12, 6.75], "O74": [10.89, 7.64, 11.29], "O75": [9.1, 0.47, 1.93], "O76": [9.23, 9.93, -0.47], "O79": [11.27, 11.88, 7.54], "O81": [8.57, 5.19, 6.1], "O82": [5.95, 6.73, 4.52], "O83": [8.21, 6.46, 0.44], "O84": [8.09, 6.42, 9.01], "O85": [7.64, 0.44, 6.6], "O86": [10.0, 3.16, 1.12], "O88": [0.36, 2.59, 8.33], "O91": [5.9, 2.27, 7.68], "O95": [2.92, 8.01, 0.51], "O96": [5.46, 7.2, 0.84], "O98": [4.57, 1.22, 1.32], "O102": [9.75, 8.05, 6.94], "O103": [6.17, 10.47, -0.21], "O104": [6.71, 2.75, 2.23], "As105": [7.45, 5.59, 10.48]}}, {"charge": "−1", "unpaired_electrons": 1, "carriers": "on or beside the defect", "lowest_of_the_charges_tried_at_fermi_levels": "above 4.22 eV", "formation_energy_in_r2scan_ev": 7.83, "correction_included_in_hse06_ev": -0.06, "bonds_of_the_added_As": "O at 1.75, O at 1.80, La at 3.24 Å", "atoms_with_most_spin": [{"atom": "As105", "spin": 0.57}], "other_minima": [{"uncorrected_energy_over_this_in_hse06_ev": 0.09, "unpaired_electrons": 1}], "unpaired_electrons_tried_in_either_method": [1], "starts": {"HSE06": 2, "r²SCAN": 31}, "largest_force_ev_per_angstrom": 0.021, "relaxed_positions_of_atoms_that_moved_over_0.15_angstrom": {"Al5": [5.2, 2.82, 1.16], "Al6": [9.36, 8.91, 5.44], "Al16": [7.62, 10.53, 10.38], "La21": [7.11, 7.43, 2.56], "La22": [0.8, 7.2, 6.52], "La23": [10.23, 5.25, 0.89], "La24": [4.0, 8.94, 4.93], "La25": [1.6, 10.5, 8.53], "La27": [5.16, 8.29, 10.27], "La29": [5.65, 10.93, 2.23], "La30": [7.25, 6.88, 6.41], "La31": [9.62, 8.45, 9.06], "La32": [4.61, 3.85, 8.67], "La34": [1.23, 3.55, 6.09], "La35": [4.16, 0.41, 10.46], "La36": [9.89, 4.89, 7.94], "La39": [2.61, 2.02, 3.04], "O42": [0.57, 5.64, 8.28], "O45": [9.54, 4.53, 10.17], "O46": [0.73, 8.4, 8.61], "O49": [7.29, 2.84, 5.07], "O63": [4.85, 8.79, 2.75], "O64": [3.75, 3.76, 1.48], "O65": [8.87, 7.48, 4.42], "O71": [5.7, 2.84, 10.9], "O73": [3.22, 4.15, 6.72], "O74": [10.81, 7.65, 11.09], "O76": [9.2, 9.98, -0.4], "O82": [5.91, 6.8, 4.51], "O83": [8.17, 6.47, 0.38], "O84": [8.24, 6.52, 8.9], "O89": [7.27, 9.38, 9.05], "O91": [6.25, 2.46, 8.13], "O94": [7.4, 0.43, 9.73], "O96": [5.44, 7.11, 0.84], "O97": [9.02, 10.51, 4.53], "O98": [4.48, 1.21, 1.31], "O102": [9.79, 7.89, 6.89], "O103": [6.09, 10.47, -0.14], "O104": [6.4, 2.85, 2.47], "As105": [7.34, 5.9, 10.32]}}]}